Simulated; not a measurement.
{"formula": "Cu2TiF8", "space_group": "C2/m", "property": "altermagnetism and spin splitting", "method": {"name": "r²SCAN+U (U = 3 eV on Cu and 1.4 eV on Ti)", "program": "dft", "known_error": "Its classing of a given order agreed with a second analysis for all 137 antiferromagnets in our tests, so it is as sure as the calculated order and structure."}, "notes": ["These values belong to the calculated collinear order, which may well not be the real one, and another order would have others.", "The remaining notes are on the crystal's structure and ground state.", "In our tests on five chlorides and bromides, the gap in r²SCAN with a U was up to 1.5 eV too narrow. We have tested no fluoride, whose gap may be several eV too narrow.", "r²SCAN+U can choose the wrong magnetic order, or give one to a crystal that really has none."], "caution": "The crystal's structure or ground state is in some doubt; see the notes after the results.", "values": {"is_altermagnet": false, "largest_spin_moment_within_a_sphere_μB": 0.81}, "structure": {"cell": {"a": 8.743, "b": 6.707, "c": 4.447, "beta": 92.38}, "sites": [["Cu", "4i", 0.3816, 0, 0.7397], ["Ti", "2a", 0, 0, 0], ["F", "4i", 0.1656, 0, 0.7385], ["F", "4i", 0.4057, 0, 0.2523], ["F", "8j", 0.1037, 0.1979, 0.2227]], "relaxed_in": "r²SCAN+U (U = 3 eV on Cu and 1.4 eV on Ti)", "starting_structure": "a calculated one from the Alexandria database"}, "ground_state": {"method": "r²SCAN+U", "program": "dft", "energy_above_hull_meV_per_atom": 45, "magnetic_order": "antiferromagnetic", "kind_of_order_is_decided_in_this_method": false}, "notes_on_the_results": {"notes": ["In the calculated order, spins are parallel out to 4.45 Å, and opposed in half of the Cu–Cu pairs at 4.55 Å and in half at 4.73 Å. The real crystal's pattern can be another.", "It isn't an altermagnet, since a translation takes one spin's atoms to the other's, which makes the two spins' bands the same at every k-point. None of the orders that were searched is one.", "The remaining notes are on the crystal's structure and ground state.", "The magnetic order is undecided, since the lowest states are too close to rank with confidence.", "The gap depends on the order: in r²SCAN+U and on the same k-points, another state, with a net moment of 2.0 μB per formula unit, has a gap that is 0.27 eV narrower."]}}